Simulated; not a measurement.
{"title": "Selective deposition: binding and first reactions of benzotriazole on amorphous Si₃N₄ with 4.3 NH₂ and 4.3 NH per nm²", "notation": "A star marks what is bound to the surface.", "series": [{"series": "Selective deposition: benzotriazole on each surface", "what_changes": "the surface"}, {"series": "Selective deposition: each inhibitor on amorphous Si₃N₄ with 4.3 NH₂ and 4.3 NH per nm²", "what_changes": "the inhibitor"}], "method": {"slab": "The slab was cut from a glass that learned NEP potentials quenched from the melt, and that r²SCAN+rVV10 relaxed to zero stress. Its lower part is held, and the cut bonds there are capped with H. The learned PET-MAD-S 1.6 annealed both the glass and the slab's top, and r²SCAN+rVV10 then chose among several forms. For this record DFT relaxed all but the 39 held atoms of the slab's 105 (Si₃₁N₄₆H₂₈), in a periodic cell of 10.73 by 10.87 Å at 87° (1.16 nm²) that is 30 Å high.", "dft": "Plane-wave PAW DFT, with a cutoff of 510 eV (around which the plane waves fade out), the Γ point alone, Gaussian smearing of 0.01 eV and a dipole correction. Each gas is one molecule in a box, at the same cutoff. Structures were converged on r²SCAN+rVV10's own forces, to 0.03 eV/Å unless a doubt says otherwise, by our optimiser, in which a learned potential only chooses the next point. Each energy is then a single point with a search for lower electronic states, magnetic ones included. The values in HSE06-D3(BJ), optB88-vdW, rev-vdW-DF2 and ωB97M-V are such single points on r²SCAN+rVV10's structures, and not those methods' own minima or saddles.", "search_for_poses": "Poses of the whole molecule were proposed by the learned potential PET-MAD-S 1.6.0 and another learned potential, from 240 starts and by brief heating. DFT relaxed 7 of the lowest. The bound state is the lowest that stayed whole, of those and of the reactions' own starts, and a lower one may exist.", "search_for_reactions": "The sorts of reaction were chosen by rule, from the molecule's groups and the face's sites. Each was searched with the potential PET-MAD (PET-MAD-S 1.6, learned from r²SCAN without spin), with D3(BJ) added, from many docked starts at a few sites of each kind and from the lowest poses, by climbing from half-made bonds and by driving them. A second search with a learned potential proposed further paths. DFT followed the likeliest paths of the likeliest sorts, going by their tops and by how firmly their products are held. A product is its own path's, and a lower one may lie at another site. A saddle has a negative curvature in DFT, and was followed down on both sides. No barrier was searched for between the gas, the bound state and a path's own start. A lower path, or another reaction altogether, may exist.", "warnings": "The optimiser's points go through the program's interface for dynamics, which can warn of a trajectory's energy whenever the search jumps to an unrelated structure. A real change of electronic state at a given structure shows against its single point, and is then listed as a doubt.", "states": "All of these are r²SCAN+rVV10's, unless a key names another method. An atom's number is its place in the cell, and a bonded neighbour is any atom within about 1.3 times the sum of the covalent radii, which at a saddle can be a mere contact. Energies count from the surface before the step, with any arriving gas far away. An imaginary wavenumber is from DFT's curvature along a direction that the optimiser's model gave, so its size is a lower limit. A slab's gap and edges are those of the whole thin slab at its k-points, surface states and underside included, so they aren't the material's own. Where a molecule has no bound empty level, its LUMO is a state of its box. The dipole is the whole cell's, and is positive where its positive end is on top. Lists of vibrations hold the other atoms still, and so can give a smaller imaginary one. Positions are those of the molecule and the atoms that hold it, with the vacuum along +z."}, "known_errors": ["This method's transition states missed our check against measurements: r²SCAN+rVV10 put 18 of 19, mostly of small molecules on silicon and metals, lower against the gas than experiments do, and was off by 0.38 eV on average (76% of their mean size, or 3.7 decades in a rate at 250 °C), and rev-vdW-DF2 by 0.30 eV (59%). A second check judged r²SCAN+rVV10's mean errors by pass marks that we fixed beforehand. Its measurements are mostly of small molecules, and its desorptions mostly of weakly bound ones, near 200 K. The 55 free-energy barriers to desorption from metals were 22% off, mostly too high, which passes, but is no better than guessing one value for all (rev-vdW-DF2 was 30% off, mostly too low, and misses). Without Au and Ag r²SCAN+rVV10's error is 32%, which would miss. The 31 on bare oxides and graphite were 18% off, which passes (rev-vdW-DF2 was 29% off, and misses). The 20 prefactors of desorption were 1.5 decades off, mostly too high, which only just passes, but is no better than guessing one value for all. The 16 free-energy barriers to a first reaction on metals were 26% off, mostly too low, which misses (rev-vdW-DF2 was 26% off, mostly too low, and misses). The 14 free-energy barriers to a layer's decomposition on metals were 51% off, mostly too high, which misses, and is no better than guessing one value for all (rev-vdW-DF2 was 50% off, and misses). The worst was four times too high, in a perfect layer that left its fragments no free site, and 3 more layers gave no value. The 10 chances that a precursor reacts at a collision were 4.2 decades off, too high in 8, which misses, and is no better than guessing one value for all (rev-vdW-DF2 was 4.0 decades off, too high in 8, and misses). About half of those references are our estimates from the dose that saturates a face, whereas the calculation is for its best site. The 12 chances that H₂ or CH₄ reacts at a collision with a metal were 1.6 decades off, too high in 12, which passes (rev-vdW-DF2 was 1.0 decades off, too high in 10, and passes). The 43 full layers' densities were 27% off, which misses. On metals the outcome was right for 42 of 43 molecules that react on heating, and 18 of 27 that leave whole, which misses. Another 5 of its slowest cases hadn't ended. No rate was checked for a precursor of Mo, Ru or Hf, on a native oxide, or for any precursor on a layer.", "In r²SCAN+rVV10, 39 bound states moved by 0.02 eV on average (1% of the binding), and by 0.2 eV at most. The tops of 34 fastest reactions moved by 0.11 eV (11% of the barrier): four were lower by 0.1 to 0.5 eV, and three were higher, the worst by 0.8 and 1.2 eV. Once a slower reaction's top fell by 0.5 eV, which made it the fastest. Both searches share their potentials and their rules for sites, so they can miss the same path.", "Outside the rates, energies are electronic ones, extrapolated to no smearing, with no zero-point, thermal or entropy terms and no spin–orbit coupling. They hold for this slab and coverage, and the slab's size wasn't varied for this case.", "The face is one ideal slab, without steps, defects or impurities other than any that its description names, and it carries one such molecule in each cell.", "These are calculated steps on ideal slabs, and no forecast of whether or where a film grows, even where the methods agree. A rule that we built on such steps called 22 of 50 published cases of selective deposition rightly (44%), where always saying “no selectivity” gets 25.", "The Si₃N₄ slab isn't in its lowest form. The values here count from the slab as it was prepared, unless they say otherwise."], "doubts": ["This is one patch of 1.2 nm² of one glass, whose sites differ from each other and from other patches'. Its top has tetrahedra that share an edge, which may be unusually reactive."], "binding": {"value": {"quantity": "adsorption energy, which is negative where it binds. With its sign turned it's the barrier to desorption, if none lies in the way of adsorption", "eV": {"r²SCAN+rVV10": -1.09, "HSE06-D3(BJ)": -1.16, "optB88-vdW": -1.2, "rev-vdW-DF2": -1.03, "ωB97M-V": -1.14}, "agreement": "The slab's 5 methods with dispersion agree on the sign, and span 0.17 eV, or 16% of r²SCAN+rVV10's value."}, "relaxed_poses_above_the_lowest_in_r²SCAN+rVV10_eV": "0.00, 0.00, 0.01, 0.05, 0.06, 0.07, 0.34. These are the relaxations' own energies, before any search for a lower magnetic state.", "held_by": "1 hydrogen bond between its H and the face's N and 1 hydrogen bond between its N and the face's H", "shortest_distances_Å": {"its H to the face's N": 1.96, "its N to the face's H": 2.17}, "states": {"the surface alone": {"bonded_neighbours_Å": {"N70": "Si69 1.74, Si60 1.78, Si71 1.79", "H88": "N67 1.01"}, "bader_charges_e": {"N70": -2.39, "H88": 0.45}, "gap_eV": {"r²SCAN+rVV10": 3.77, "HSE06-D3(BJ)": 4.4}, "band_edges_from_the_vacuum_eV": {"r²SCAN+rVV10": {"highest_filled": -4.53, "lowest_empty": -0.76}, "HSE06-D3(BJ)": {"highest_filled": -5.15, "lowest_empty": -0.75}}, "dipole_e_Å": 0.48}, "the free molecule": {"bonded_neighbours_Å": {"N110": "H118 1.01, C109 1.36, N111 1.36", "N111": "N112 1.29, N110 1.36", "H118": "N110 1.01"}, "bader_charges_e": {"N110": -0.84, "N111": -0.05, "H118": 0.45}, "homo_lumo_gap_eV": {"r²SCAN+rVV10": 4.18, "HSE06-D3(BJ)": 4.96}}, "the bound molecule": {"bonded_neighbours_Å": {"N70": "Si69 1.74, Si71 1.80, Si60 1.81", "H88": "N67 1.02", "N110": "H118 1.03, N111 1.35, C109 1.35", "N111": "N112 1.30, N110 1.35", "H118": "N110 1.03"}, "bader_charges_e": {"N70": -2.37, "H88": 0.44, "N110": -0.85, "N111": -0.1, "H118": 0.52, "sum over the atoms from the gas": -0.03}, "gap_eV": {"r²SCAN+rVV10": 2.53, "HSE06-D3(BJ)": 3.53}, "dipole_e_Å": 0.38}}, "vibrations": {"method": "r²SCAN+rVV10, harmonic, with imaginary wavenumbers written as negative", "moving_atoms": "C6H6N4", "zero_point_energy_less_the_reactants_eV": 0.03, "wavenumbers_per_cm": [3370, 3193, 3186, 3182, 3175, 3161, 1651, 1617, 1530, 1483, 1435, 1419, 1322, 1299, 1285, 1245, 1165, 1137, 1080, 1034, 1020, 1003, 997, 961, 923, 874, 825, 798, 791, 780, 766, 702, 678, 642, 636, 591, 547, 517, 437, 414, 278, 234, 107, 73, 60, 46, 40, 21]}, "positions_Å": "Si60 3.80 -0.16 12.23; N67 4.69 -1.58 12.60; Si69 1.54 -1.51 12.83; N70 2.36 -0.05 13.32; Si71 1.30 1.40 13.25; H88 4.85 -1.73 13.59; C106 6.37 3.00 17.53; C107 5.05 3.42 17.25; C108 4.13 2.59 16.63; C109 4.58 1.32 16.29; N110 4.01 0.26 15.66; N111 4.91 -0.73 15.52; N112 6.04 -0.39 16.06; C113 5.89 0.88 16.56; C114 6.80 1.73 17.19; H115 7.04 3.69 18.01; H116 4.75 4.42 17.53; H117 3.12 2.91 16.41; H118 3.15 0.21 15.09; H119 7.81 1.40 17.41"}, "reactions": [{"sort": "condensation of its N–H with the face's N–H group", "equation": "NH₂* + benzotriazole → C₆H₄N₃* + NH₃", "reacting_bonds": {"where_the_path's_search_began": "in place of an NH₂ bonded to one Si, with the acid's other N binding", "bonds_to_form": ["H118–N103", "Si71–N111"], "bonds_to_break": ["N110–H118"], "bonds_free_to_break_or_stay": ["Si71–N103"]}, "outcome": "Two saddles were found on the path.", "doubts": ["Some of these results are doubtful; see the notes after them."], "values": [{"quantity": "barrier, from the bound molecule to the highest saddle", "eV": {"r²SCAN+rVV10": 1.17, "HSE06-D3(BJ)": 1.26, "optB88-vdW": 1.16, "rev-vdW-DF2": 1.13, "ωB97M-V": 1.22}, "agreement": "The slab's 5 methods with dispersion span 0.13 eV, or 11% of r²SCAN+rVV10's value."}, {"quantity": "energy of the highest saddle, from the reactants apart", "eV": {"r²SCAN+rVV10": 0.09, "HSE06-D3(BJ)": 0.09, "optB88-vdW": -0.04, "rev-vdW-DF2": 0.1, "ωB97M-V": 0.08}, "agreement": "The slab's 5 methods with dispersion disagree on the sign, and span 0.14 eV, about a value near zero."}, {"quantity": "reaction energy with all the products on the surface, from the reactants apart", "eV": {"r²SCAN+rVV10": -0.74, "HSE06-D3(BJ)": -0.76, "optB88-vdW": -0.84, "rev-vdW-DF2": -0.71, "ωB97M-V": -0.71}, "agreement": "The slab's 5 methods with dispersion agree on the sign, and span 0.13 eV, or 18% of r²SCAN+rVV10's value."}, {"quantity": "reaction energy with the by-product in the gas, from the reactants apart", "eV": {"r²SCAN+rVV10": -0.21, "HSE06-D3(BJ)": -0.23, "optB88-vdW": -0.3, "rev-vdW-DF2": -0.22, "ωB97M-V": -0.19}, "agreement": "The slab's 5 methods with dispersion agree on the sign, and span 0.11 eV, or 52% of r²SCAN+rVV10's value."}, {"quantity": "desorption energy of the by-product, which includes the surface's relaxation afterwards, with no barrier searched for", "eV": {"r²SCAN+rVV10": 0.53, "HSE06-D3(BJ)": 0.54, "optB88-vdW": 0.54, "rev-vdW-DF2": 0.49, "ωB97M-V": 0.52}, "agreement": "The slab's 5 methods with dispersion agree on the sign, and span 0.05 eV, or 9% of r²SCAN+rVV10's value."}], "notes": ["Where two minima follow each other on the path, the saddle between them wasn't located. They can differ in conformation or in bonding."], "states": [{"state": "the path's start", "is": "a minimum", "energy_eV": -0.84, "lengths_Å": {"H118–N103": 1.78, "Si71–N111": 4.25, "N110–H118": 1.05, "Si71–N103": 1.75}, "bonded_neighbours_Å": {"Si71": "N66 1.74, N103 1.75, N70 1.77, N58 1.80", "N103": "H105 1.01, H104 1.02, Si71 1.75", "N110": "H118 1.05, N111 1.35, C109 1.35", "N111": "N112 1.30, N110 1.35", "H118": "N110 1.05"}, "bader_charges_e": {"Si71": 3.17, "N103": -1.53, "N110": -0.86, "N111": -0.11, "H118": 0.54, "sum over the atoms from the gas": -0.05}, "gap_eV": {"r²SCAN+rVV10": 2.69, "HSE06-D3(BJ)": 3.68}, "dipole_e_Å": 0.49}, {"state": "saddle 1", "is": "a saddle", "energy_eV": -0.22, "lengths_Å": {"H118–N103": 1.06, "Si71–N111": 2.61, "N110–H118": 1.7, "Si71–N103": 1.85}, "angles_deg": {"N110–H118–N103": 150, "Si71–N103–H118": 114, "N103–Si71–N111": 71}, "imaginary_wavenumber_per_cm": 40, "bonded_neighbours_Å": {"Si71": "N66 1.73, N70 1.76, N58 1.85, N103 1.85", "N103": "H105 1.02, H104 1.03, H118 1.06, Si71 1.85", "N110": "N111 1.33, C109 1.36", "N111": "N112 1.32, N110 1.33", "H118": "N103 1.06"}, "bader_charges_e": {"Si71": 3.15, "N103": -1.43, "N110": -0.74, "N111": -0.2, "H118": 0.52}, "gap_eV": {"r²SCAN+rVV10": 3.78, "HSE06-D3(BJ)": 4.61}, "dipole_e_Å": 0.01}, {"state": "intermediate 1", "is": "a minimum", "energy_eV": -0.38, "lengths_Å": {"H118–N103": 1.03, "Si71–N111": 1.99, "N110–H118": 1.84, "Si71–N103": 1.94}}, {"state": "saddle 2", "is": "a saddle", "energy_eV": 0.09, "lengths_Å": {"H118–N103": 1.01, "Si71–N111": 1.85, "N110–H118": 2.52, "Si71–N103": 3.11}, "angles_deg": {"N110–H118–N103": 97, "Si71–N103–H118": 121, "N103–Si71–N111": 68}, "imaginary_wavenumber_per_cm": 64, "bonded_neighbours_Å": {"Si71": "N66 1.74, N70 1.76, N58 1.79, N111 1.85", "N103": "H118 1.01, H104 1.01, H105 1.01", "N110": "N111 1.33, C109 1.34", "N111": "N110 1.33, N112 1.34, Si71 1.85", "H118": "N103 1.01"}, "bader_charges_e": {"Si71": 3.16, "N103": -1.13, "N110": -0.64, "N111": -0.54, "H118": 0.35}, "gap_eV": {"r²SCAN+rVV10": 2.89, "HSE06-D3(BJ)": 3.87}, "dipole_e_Å": 0.25}, {"state": "intermediate 2", "is": "a minimum", "energy_eV": -0.5, "lengths_Å": {"H118–N103": 1.01, "Si71–N111": 1.81, "N110–H118": 3.86, "Si71–N103": 5.35}}, {"state": "the path's end", "is": "a minimum", "energy_eV": -0.74, "lengths_Å": {"H118–N103": 1.01, "Si71–N111": 1.82, "N110–H118": 2.7, "Si71–N103": 5.09}, "bonded_neighbours_Å": {"Si71": "N66 1.72, N70 1.76, N58 1.77, N111 1.82", "N103": "H118 1.01, H105 1.01, H104 1.02", "N110": "N111 1.33, C109 1.35", "N111": "N110 1.33, N112 1.33, Si71 1.82", "H118": "N103 1.01"}, "bader_charges_e": {"Si71": 3.17, "N103": -1.1, "N110": -0.66, "N111": -0.56, "H118": 0.36}, "gap_eV": {"r²SCAN+rVV10": 2.48, "HSE06-D3(BJ)": 3.45}, "dipole_e_Å": 0.48}, {"state": "the surface after the step", "is": "a minimum", "lengths_Å": {"Si71–N111": 1.81}, "bonded_neighbours_Å": {"Si71": "N66 1.72, N70 1.76, N58 1.77, N111 1.81", "N110": "N111 1.33, C109 1.35", "N111": "N110 1.33, N112 1.33, Si71 1.81"}, "bader_charges_e": {"Si71": 3.18, "N110": -0.65, "N111": -0.57}, "gap_eV": {"r²SCAN+rVV10": 2.66, "HSE06-D3(BJ)": 3.63}, "band_edges_from_the_vacuum_eV": {"r²SCAN+rVV10": {"highest_filled": -4.73, "lowest_empty": -2.06}, "HSE06-D3(BJ)": {"highest_filled": -5.36, "lowest_empty": -1.73}}, "dipole_e_Å": 0.35}, {"state": "the leaving gas", "is": "a molecule of NH₃", "lengths_Å": {"H118–N103": 1.01}, "bonded_neighbours_Å": {"N103": "H118 1.01, H104 1.01, H105 1.01", "H118": "N103 1.01"}, "bader_charges_e": {"N103": -1.05, "H118": 0.35}, "homo_lumo_gap_eV": {"r²SCAN+rVV10": 6.23, "HSE06-D3(BJ)": 6.76}}], "vibrations_at_its_top": {"method": "r²SCAN+rVV10, harmonic, with imaginary wavenumbers written as negative", "moving_atoms": "C6H8N5Si", "zero_point_energy_less_the_reactants_eV": -0.01, "wavenumbers_per_cm": [3611, 3571, 3562, 3430, 3185, 3177, 3166, 3156, 1674, 1646, 1619, 1594, 1526, 1479, 1428, 1363, 1344, 1280, 1227, 1166, 1153, 1144, 1022, 997, 995, 990, 956, 934, 931, 859, 816, 786, 758, 756, 704, 638, 604, 597, 592, 590, 563, 527, 480, 460, 440, 389, 329, 326, 294, 277, 213, 185, 167, 151, 138, 132, 66, 40, 28, -45]}, "positions_Å": {"saddle 2": "N58 -0.24 1.38 12.32; N66 2.20 2.68 12.52; N70 2.31 -0.04 13.34; Si71 1.29 1.40 13.26; N103 -0.91 0.13 15.06; H104 -0.62 -0.83 15.12; H105 -1.73 0.18 14.48; C106 3.09 3.82 18.65; C107 1.72 4.03 18.92; C108 0.74 3.62 18.05; C109 1.16 2.98 16.87; N110 0.45 2.49 15.84; N111 1.37 2.02 15.01; N112 2.64 2.17 15.40; C113 2.54 2.78 16.60; C114 3.53 3.20 17.50; H115 3.82 4.16 19.38; H116 1.44 4.53 19.84; H117 -0.32 3.78 18.25; H118 -1.11 0.51 15.98; H119 4.58 3.03 17.31", "the surface after the step": "N58 -0.24 1.35 12.28; N66 2.21 2.70 12.58; N70 2.34 -0.03 13.31; Si71 1.29 1.37 13.17; C106 1.05 2.31 19.27; C107 -0.18 1.60 19.18; C108 -0.68 1.17 17.98; C109 0.08 1.46 16.83; N110 -0.15 1.17 15.54; N111 0.90 1.71 14.91; N112 1.81 2.30 15.68; C113 1.31 2.17 16.92; C114 1.80 2.60 18.16; H115 1.39 2.62 20.25; H116 -0.73 1.40 20.10; H117 -1.62 0.63 17.91; H119 2.74 3.14 18.23"}, "notes_on_the_results": {"doubts": ["At saddle 2 none of the step's own bonds is clearly forming or breaking: each is either well beyond a bond's length or little changed by the unstable mode, in which H118 moves most. So it's either a very loose saddle or that of another motion on the way, such as a group's turning. Values that rest on it are this path's, and a better path may lie lower."]}}, {"sort": "scission of its N–H bond", "equation": "benzotriazole → C₆H₄N₃* + H*, by N–H scission, opening one of the face's Si–N bonds", "reacting_bonds": {"where_the_path's_search_began": "with the molecule's H brought to an NH bonded to two Si, and its N to a Si atom bonded to four N and one Si, across the bond between those", "bonds_to_form": ["H118–N72", "N111–Si69"], "bonds_to_break": ["N110–H118", "N72–Si69"]}, "outcome": "Two saddles were found on the path.", "values": [{"quantity": "barrier, from the bound molecule to the highest saddle", "eV": {"r²SCAN+rVV10": 0.44, "HSE06-D3(BJ)": 0.52, "optB88-vdW": 0.5, "rev-vdW-DF2": 0.45, "ωB97M-V": 0.58}, "agreement": "The slab's 5 methods with dispersion span 0.14 eV, or 32% of r²SCAN+rVV10's value."}, {"quantity": "energy of the highest saddle, from the reactants apart", "eV": {"r²SCAN+rVV10": -0.64, "HSE06-D3(BJ)": -0.64, "optB88-vdW": -0.7, "rev-vdW-DF2": -0.58, "ωB97M-V": -0.56}, "agreement": "The slab's 5 methods with dispersion agree on the sign, and span 0.14 eV, or 22% of r²SCAN+rVV10's value."}, {"quantity": "reaction energy with all the products on the surface, from the reactants apart", "eV": {"r²SCAN+rVV10": -0.82, "HSE06-D3(BJ)": -0.79, "optB88-vdW": -0.88, "rev-vdW-DF2": -0.72, "ωB97M-V": -0.77}, "agreement": "The slab's 5 methods with dispersion agree on the sign, and span 0.16 eV, or 20% of r²SCAN+rVV10's value."}], "notes": ["Where two minima follow each other on the path, the saddle between them wasn't located. They can differ in conformation or in bonding."], "states": [{"state": "saddle 1", "is": "a saddle", "energy_eV": -0.64, "lengths_Å": {"H118–N72": 1.36, "N111–Si69": 2.66, "N110–H118": 1.23, "N72–Si69": 1.83}, "angles_deg": {"N110–H118–N72": 150, "Si69–N72–H118": 106, "N72–Si69–N111": 74}, "imaginary_wavenumber_per_cm": 891, "bonded_neighbours_Å": {"Si69": "N70 1.73, N50 1.75, N57 1.77, N72 1.83, Si59 2.47", "N72": "H90 1.02, Si59 1.81, Si69 1.83", "N110": "H118 1.23, N111 1.33, C109 1.36", "N111": "N112 1.30, N110 1.33", "H118": "N110 1.23"}, "bader_charges_e": {"Si69": 3.16, "N72": -1.86, "N110": -0.81, "N111": -0.15, "H118": 0.54, "sum over the atoms from the gas": -0.14}, "gap_eV": {"r²SCAN+rVV10": 3.02, "HSE06-D3(BJ)": 4.02}, "dipole_e_Å": 0.24}, {"state": "the path's end", "is": "a minimum", "energy_eV": -0.82, "lengths_Å": {"H118–N72": 1.01, "N111–Si69": 1.84, "N110–H118": 2.76, "N72–Si69": 3.28}, "bonded_neighbours_Å": {"Si69": "N50 1.71, N70 1.74, N57 1.75, N111 1.84", "N72": "H90 1.01, H118 1.01, Si59 1.71", "N110": "N111 1.33, C109 1.35", "N111": "N112 1.33, N110 1.33, Si69 1.84", "H118": "N72 1.01"}, "bader_charges_e": {"Si69": 3.18, "N72": -1.59, "N110": -0.67, "N111": -0.54, "H118": 0.42, "sum over the atoms from the gas": -0.45}, "gap_eV": {"r²SCAN+rVV10": 2.65, "HSE06-D3(BJ)": 3.61}, "dipole_e_Å": 0.4}]}], "rates": {"about": "Rates are by transition-state theory, from each named method's energies on r²SCAN+rVV10's structures, with a value for each temperature. The spread is the range of the methods' logarithms. rev-vdW-DF2 and optB88-vdW are close kin, so their agreement shows little. Gases are ideal, with their translation, rigid rotation, symmetry number and spin. Calculated vibrations are r²SCAN+rVV10's harmonic ones, of the whole molecule and of the surface's light atoms that it engages. A small imaginary one counts as real, and any under 50 cm⁻¹ is raised to that. Estimated vibrations come from a rule of ours, which turns a gas's rigid motions into soft vibrations and is fitted to calculated ones, so their prefactors are only typical ones. On 919 calculated states, most of them outside that fit, it misses the free energy's thermal part by 12% on average (about 13-fold in a rate at 280 °C), and by far more with bulky ligands, so it's shifted to match a like calculated state where there is one. Every site is taken to cover 0.2 nm², to match the calculated one, to ignore its neighbours and to trap each molecule that strikes it while it's empty. Desorption follows from that by detailed balance. “At once” marks a constant over kT/h, about 10¹³ s⁻¹, where this theory fails and no spread is given. A reaction's rate is how fast an unreacted site is converted for good, if that were its only reaction. A product can fall back until its by-product leaves, or until a further step uses it up, which is assumed to take a second. Only the time that a site spends unreacted is counted, so a rate can exceed that step's. The rate includes the wait for a molecule, so it can't exceed the collisions, and methods that all reach that limit may still differ on the barrier. Tunnelling, other conformers and a weakly bound molecule's free gliding are left out, so the spread isn't the whole error. These are single steps on an ideal face, and not rates of growth.", "celsius": [150, 250, 350, 450], "gas_pressure_Pa": 10, "log10_collisions_with_a_site_per_second": [4.4, 4.3, 4.3, 4.3], "the_whole_molecule": {"vibrations": "calculated", "entropy_of_adsorption_J_per_mol_K_at_250_C_and_1_bar": -173, "desorption": {"log10_prefactor_per_second_at_250_C": 17.1, "arrhenius_activation_energy_eV_at_250_C": {"r²SCAN+rVV10": 0.98, "rev-vdW-DF2": 0.92, "optB88-vdW": 1.09, "HSE06-D3(BJ)": 1.06, "ωB97M-V": 1.03}, "log10_rate_constant_per_second": {"r²SCAN+rVV10": [5.5, 7.7, 9.2, 10.3], "rev-vdW-DF2": [6.1, 8.2, 9.7, 10.7], "optB88-vdW": [4.1, 6.7, 8.3, 9.5], "HSE06-D3(BJ)": [4.5, 7.0, 8.6, 9.7], "ωB97M-V": [4.8, 7.2, 8.8, 9.9], "spread": [2.0, 1.5, 1.4, 1.2]}}, "log10_share_of_sites_taken_if_it_did_not_react": {"r²SCAN+rVV10": [-1.1, -3.4, -4.9, -6.0], "rev-vdW-DF2": [-1.8, -3.9, -5.4, -6.4], "optB88-vdW": [-0.2, -2.3, -4.0, -5.3], "HSE06-D3(BJ)": [-0.4, -2.6, -4.3, -5.5], "ωB97M-V": [-0.6, -2.9, -4.5, -5.7], "spread": [1.6, 1.6, 1.4, 1.1]}}, "reactions": [{"equation": "NH₂* + benzotriazole → C₆H₄N₃* + NH₃", "vibrations": "calculated", "over_its_transition_state_from_the_bound_molecule": {"log10_prefactor_per_second_at_250_C": 12.9, "arrhenius_activation_energy_eV_at_250_C": {"r²SCAN+rVV10": 1.18, "rev-vdW-DF2": 1.14, "optB88-vdW": 1.16, "HSE06-D3(BJ)": 1.26, "ωB97M-V": 1.22}, "log10_rate_constant_per_second": {"r²SCAN+rVV10": [-1.1, 1.5, 3.4, 4.7], "rev-vdW-DF2": [-0.6, 1.9, 3.7, 5.0], "optB88-vdW": [-0.9, 1.7, 3.5, 4.8], "HSE06-D3(BJ)": [-2.1, 0.8, 2.7, 4.1], "ωB97M-V": [-1.7, 1.1, 3.0, 4.4], "spread": [1.5, 1.1, 1.0, 0.9]}}, "log10_reverse_rate_constant_per_second": {"r²SCAN+rVV10": [2.2, 4.1, 5.3, 6.3], "rev-vdW-DF2": [2.3, 4.2, 5.4, 6.3], "optB88-vdW": [2.5, 4.3, 5.5, 6.4], "HSE06-D3(BJ)": [1.8, 3.8, 5.1, 6.0], "ωB97M-V": [2.6, 4.4, 5.6, 6.5], "spread": [0.8, 0.6, 0.5, 0.5]}, "desorption_of_its_by_product": {"log10_prefactor_per_second_at_250_C": 14.8, "arrhenius_activation_energy_eV_at_250_C": {"r²SCAN+rVV10": 0.42, "rev-vdW-DF2": 0.38, "optB88-vdW": 0.43, "HSE06-D3(BJ)": 0.42, "ωB97M-V": 0.41}, "log10_rate_constant_per_second": {"r²SCAN+rVV10": [9.9, 10.8, 11.5, 11.9], "rev-vdW-DF2": [10.3, 11.2, 11.8, 12.2], "optB88-vdW": [9.7, 10.7, 11.4, 11.8], "HSE06-D3(BJ)": [9.8, 10.8, 11.4, 11.9], "ωB97M-V": [9.9, 10.9, 11.5, 11.9], "spread": [0.6, 0.5, 0.4, 0.4]}}, "log10_chance_that_a_colliding_molecule_reacts_before_it_leaves": {"r²SCAN+rVV10": [-6.6, -6.2, -5.8, -5.6], "rev-vdW-DF2": [-6.8, -6.3, -6.0, -5.7], "optB88-vdW": [-5.1, -5.0, -4.8, -4.7], "HSE06-D3(BJ)": [-6.6, -6.2, -5.9, -5.6], "ωB97M-V": [-6.5, -6.1, -5.8, -5.5], "spread": [1.7, 1.3, 1.2, 1.0]}, "log10_rate_per_site_per_second_if_it_were_the_only_reaction": {"r²SCAN+rVV10": [-2.2, -1.8, -1.6, -1.3], "rev-vdW-DF2": [-2.4, -2.0, -1.7, -1.4], "optB88-vdW": [-1.1, -0.6, -0.5, -0.5], "HSE06-D3(BJ)": [-2.5, -1.9, -1.6, -1.4], "ωB97M-V": [-2.3, -1.8, -1.5, -1.3], "spread": [1.4, 1.4, 1.2, 0.9]}}, {"equation": "benzotriazole → C₆H₄N₃* + H*, by N–H scission, opening one of the face's Si–N bonds", "note": "By r²SCAN+rVV10 at 150 °C its product mostly falls back, so its rate rests on the assumed further step, and would be higher if that is quicker.", "vibrations": "calculated and estimated", "over_its_transition_state_from_the_bound_molecule": {"log10_prefactor_per_second_at_250_C": 12.9, "log10_rate_constant_per_second": {"r²SCAN+rVV10": [8.2, 9.1, 9.7, 10.2], "rev-vdW-DF2": [8.1, 9.0, 9.6, 10.1], "optB88-vdW": [7.6, 8.6, 9.3, 9.8], "HSE06-D3(BJ)": [7.3, 8.4, 9.1, 9.6], "ωB97M-V": [6.6, 7.8, 8.6, 9.2], "spread": [1.6, 1.3, 1.1, 1.0]}}, "log10_rate_per_site_per_second_if_it_were_the_only_reaction": {"r²SCAN+rVV10": [-4.0, -5.8, -6.9, -7.8], "rev-vdW-DF2": [-5.2, -6.7, -7.8, -8.5], "optB88-vdW": [-3.6, -5.1, -6.4, -7.4], "HSE06-D3(BJ)": [-4.6, -6.1, -7.2, -8.0], "ωB97M-V": [-4.6, -6.2, -7.3, -8.1], "spread": [1.6, 1.6, 1.4, 1.1]}}]}, "run_times": ["placing of the adsorbate's starts, by geometry alone: 4 s on 4 vCPUs (AMD EPYC).", "relaxations with a learned potential, and not DFT, 2 runs (119 atoms): 4 to 59 s each on one shared H100.", "anneals by molecular dynamics, and relaxations with a learned potential, and not DFT, 3 runs (115 to 119 atoms): 13 to 45 s each on one shared H100.", "search for poses with the learned potential PET-MAD-S 1.6.0 and D3 (119 atoms): 1,755 s on 16 vCPUs (AMD EPYC).", "r²SCAN+rVV10 relaxation, with the learned potential PET-MAD choosing the steps, 13 runs (105 to 119 atoms): 33 to 118 s each on 16 vCPUs (AMD EPYC).", "r²SCAN+rVV10 single point, with a search for lower electronic states, 20 runs (105 to 119 atoms): 37 to 288 s each on 16 vCPUs (AMD EPYC, Intel Xeon).", "r²SCAN+rVV10 relaxation of a molecule in the DFT code, with the learned potential PET-MAD choosing the steps, 2 runs (4 to 14 atoms): 21 to 30 s each on 8 vCPUs (AMD EPYC).", "r²SCAN+rVV10 single point of a molecule in the DFT code, with a search for lower electronic states, 2 runs (4 to 14 atoms): 27 to 35 s each on 8 vCPUs (AMD EPYC).", "search for the step's paths with the learned potential PET-MAD and D3(BJ), 2 runs (119 atoms): 4,350 to 6,802 s each on 16 vCPUs (Intel Xeon).", "first guesses at the step's saddles with the learned potential PET-MAD and D3(BJ), 2 runs (119 atoms): 488 to 533 s each on 16 vCPUs (AMD EPYC, Intel Xeon).", "searches for saddles and their ends with a learned potential, and not DFT, 6 runs (119 atoms): 19 to 394 s each on one shared H100.", "turning groups about their bonds, with no energies, 2 runs: 3 to 4 s each on 4 vCPUs (AMD EPYC).", "checks of the proposed structures with the learned potential PET-MAD and D3(BJ), 2 runs (119 atoms): 339 to 342 s each on 8 vCPUs (AMD EPYC).", "r²SCAN+rVV10 search for saddles and their ends in the DFT code, with the learned potential PET-MAD choosing the steps, 3 runs (119 atoms): 749 to 1,101 s each on 16 vCPUs (AMD EPYC).", "rev-vdW-DF2 single point of a molecule in the DFT code, with a search for lower electronic states, 2 runs (4 to 14 atoms): 18 s each on 8 vCPUs (AMD EPYC).", "optB88-vdW single point of a molecule in the DFT code, with a search for lower electronic states, 2 runs (4 to 14 atoms): 19 to 21 s each on 8 vCPUs (AMD EPYC).", "HSE06-D3(BJ) single point of a molecule in the DFT code, with a search for lower electronic states, 2 runs (4 to 14 atoms): 15 to 46 s each on 8 vCPUs (AMD EPYC, Intel Xeon).", "ωB97M-V single point of a molecule in the DFT code, with a search for lower electronic states, 2 runs (4 to 14 atoms): 44 to 154 s each on 8 vCPUs (Intel Xeon).", "rev-vdW-DF2 single point, with a search for lower electronic states, 2 runs (105 to 119 atoms): 24 to 49 s each on 16 vCPUs (AMD EPYC).", "optB88-vdW single point, with a search for lower electronic states, 2 runs (105 to 119 atoms): 27 to 48 s each on 16 vCPUs (AMD EPYC).", "HSE06-D3(BJ) single point, with a search for lower electronic states, 2 runs (105 to 119 atoms): 12 s each on one H200.", "ωB97M-V single point, with a search for lower electronic states (105 atoms): 26 s on one H200.", "rev-vdW-DF2 single points on 5 structures in the DFT code, with a search for lower electronic states, 2 runs (119 atoms): 246 to 252 s each on 16 vCPUs (AMD EPYC).", "optB88-vdW single points on 5 structures in the DFT code, with a search for lower electronic states, 2 runs (119 atoms): 208 to 267 s each on 16 vCPUs (AMD EPYC, Intel Xeon).", "HSE06-D3(BJ) single points on 5 structures in the DFT code, with a search for lower electronic states, 2 runs (119 atoms): 56 to 70 s each on one H200.", "ωB97M-V single points on 5 structures in the DFT code, with a search for lower electronic states, 2 runs (119 atoms): 133 to 135 s each on one H200.", "r²SCAN+rVV10 force constants by finite differences in the DFT code, 11 runs (105 to 119 atoms): 114 to 825 s each on 16 vCPUs (AMD EPYC).", "r²SCAN+rVV10 force constants by finite differences in the DFT code, 2 runs (4 to 14 atoms): 89 to 409 s each on 8 vCPUs (AMD EPYC).", "ωB97M-V single point, with a search for lower electronic states (119 atoms): 29 s on one H100."]}